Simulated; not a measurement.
{"material": "amorphous Ga₀.₈Ti₀.₂O₁.₆ on GaN", "family": "amorphous insulators on GaN and silicon carbide", "design": {"channel": "GaN", "host": "Ga", "guest": "Ti", "share": 0.2, "nitrogen": 0}, "what": "one periodic stack of amorphous Ga₀.₈Ti₀.₂O₁.₆ and GaN(0001), with two interfaces", "formula": "Ga160Ti10H18N120O89", "method": "Quenched from the melt with the learned potential PET-MAD, and partly relaxed in r²SCAN with the channel's inner planes held. The barriers use this stack's line-up, HSE06 edges for the channel, and dielectric-dependent PBE0 edges for the vibrating glass. The channel is two mirrored halves, whose backs are capped with hydrogen and face each other across a gap.", "check_against_measurements": {"summary": "Barriers for holes were compared with 18 photoemission values from three groups, mostly of simple oxides on GaN. A change of insulator within one group's values was 0.63 eV off, against 1.03 eV for predicting no change, but among the metal oxides alone it was hardly better than predicting no change. Barriers for electrons failed the same check (1.6 eV off, no better than no change), and oxynitrides, the interface's own dipole and the other properties are unchecked.", "properties": {"barrier for holes": {"bar": "missed, with an error in a change of 0.63 eV, where 0.5 was allowed and predicting no change gives 1.03", "least_change_taken_as_resolved": "0.65 eV"}}, "failed": {"barrier for electrons": "an error in a change of 1.63 eV, against a bar of 0.50 and 1.60 for predicting no change"}}, "known_limit": "Against 12 measured cases on GaN and SiC, ten of this method's conduction edges were within about 0.8 eV, as often high as low. MgO's was about 3 eV too low, and that of an oxide of Al and Ti 1.5 eV too high. So a change in the barrier for electrons between insulators was no better than predicting none.", "caveats": ["By our own rule, a cell is partly crystallised if its cations' strongest Bragg peak is over half a perfect crystal's. Glassy ones have 0.15 to 0.4 of it, and some lie between.", "The hybrid's gaps of these glasses can miss those of real films by about 2 eV either way. Silica's is 9.9 eV against a measured 8.9 (Afanas'ev and Stesmans, 2000), and MgO's barriers on GaN are 2.3 eV for holes and 0.1 for electrons, against a measured 1.2 and 2.8 (Supardan and colleagues, 2019)."], "against_photoemission": "This very pair wasn't compared. In the check's Ga₂O₃ on GaN, the insulator's conduction edge over the channel's valence edge is 0.38 eV below one group's measured value, and the barrier for holes is within 0.1 eV of one group's measured value. This design may miss by another amount.", "quench_ps": 14.1, "partly_crystallised": false, "strongest_bragg_peak_of_the_cations": 0.218, "barriers_ev": {"electrons": 0.981, "holes": 0.878}, "r2scan_gap_at_one_k_point_ev": 2.151, "largest_force_left_ev_angstrom": 0.353, "structure_from_learned_potential": {"lattice_angstrom": [[9.567, 5.524, 0.0], [-9.567, 5.524, 0.0], [0.0, 0.0, 47.542]], "sites_fractional": [["Ga", 0.9933, 0.4913, 0.5903], ["Ga", 0.167, 0.8292, 0.5882], ["Ga", 0.0019, 0.998, 0.5904], ["Ga", 0.1693, 0.3329, 0.5889], ["Ga", 0.3311, 0.6644, 0.5901], ["Ga", 0.3344, 0.1657, 0.5832], ["Ga", 0.5028, 0.5028, 0.589], ["Ga", 0.6687, 0.8333, 0.5911], ["Ga", 0.5018, 0.9973, 0.5922], ["Ga", 0.6716, 0.3317, 0.5926], ["Ga", 0.8342, 0.6673, 0.5897], ["Ga", 0.8434, 0.1679, 0.5947], ["N", 0.1627, 0.6593, 0.5763], ["N", 0.335, 0.9985, 0.5763], ["N", 0.1676, 0.1655, 0.5757], ["N", 0.3349, 0.4999, 0.5762], ["N", 0.4996, 0.83, 0.5772], ["N", 0.5028, 0.3339, 0.5768], ["N", 0.6688, 0.6675, 0.5763], ["N", 0.8355, 0.999, 0.5772], ["N", 0.672, 0.1645, 0.5794], ["N", 0.8291, 0.499, 0.5767], ["N", 0.0009, 0.8315, 0.5759], ["N", 0.0022, 0.329, 0.5763], ["Ga", 0.1658, 0.6646, 0.5355], ["Ga", 0.3341, 0.9985, 0.5348], ["Ga", 0.1649, 0.1662, 0.5346], ["Ga", 0.3334, 0.5003, 0.5354], ["Ga", 0.5003, 0.8326, 0.5362], ["Ga", 0.5024, 0.3353, 0.5351], ["Ga", 0.6676, 0.6679, 0.5355], ["Ga", 0.8333, 0.0003, 0.5364], ["Ga", 0.6683, 0.1663, 0.5373], ["Ga", 0.8326, 0.5, 0.5358], ["Ga", 0.9996, 0.8331, 0.5354], ["Ga", 0.9992, 0.3318, 0.5358], ["N", 0.0, 0.5, 0.5221], ["N", 0.1667, 0.8333, 0.5221], ["N", 0.0, 0.0, 0.5221], ["N", 0.1667, 0.3333, 0.5221], ["N", 0.3333, 0.6667, 0.5221], ["N", 0.3333, 0.1667, 0.5221], ["N", 0.5, 0.5, 0.5221], ["N", 0.6667, 0.8333, 0.5221], ["N", 0.5, 0.0, 0.5221], ["N", 0.6667, 0.3333, 0.5221], ["N", 0.8333, 0.6667, 0.5221], ["N", 0.8333, 0.1667, 0.5221], ["Ga", 0.0, 0.5, 0.4809], ["Ga", 0.1667, 0.8333, 0.4809], ["Ga", 0.0, 0.0, 0.4809], ["Ga", 0.1667, 0.3333, 0.4809], ["Ga", 0.3333, 0.6667, 0.4809], ["Ga", 0.3333, 0.1667, 0.4809], ["Ga", 0.5, 0.5, 0.4809], ["Ga", 0.6667, 0.8333, 0.4809], ["Ga", 0.5, 0.0, 0.4809], ["Ga", 0.6667, 0.3333, 0.4809], ["Ga", 0.8333, 0.6667, 0.4809], ["Ga", 0.8333, 0.1667, 0.4809], ["N", 0.1667, 0.6667, 0.4674], ["N", 0.3333, 1.0, 0.4674], ["N", 0.1667, 0.1667, 0.4674], ["N", 0.3333, 0.5, 0.4674], ["N", 0.5, 0.8333, 0.4674], ["N", 0.5, 0.3333, 0.4674], ["N", 0.6667, 0.6667, 0.4674], ["N", 0.8333, 1.0, 0.4674], ["N", 0.6667, 0.1667, 0.4674], ["N", 0.8333, 0.5, 0.4674], ["N", 0.0, 0.8333, 0.4674], ["N", 1.0, 0.3333, 0.4674], ["Ga", 0.1667, 0.6667, 0.4263], ["Ga", 0.3333, 1.0, 0.4263], ["Ga", 0.1667, 0.1667, 0.4263], ["Ga", 0.3333, 0.5, 0.4263], ["Ga", 0.5, 0.8333, 0.4263], ["Ga", 0.5, 0.3333, 0.4263], ["Ga", 0.6667, 0.6667, 0.4263], ["Ga", 0.8333, 1.0, 0.4263], ["Ga", 0.6667, 0.1667, 0.4263], ["Ga", 0.8333, 0.5, 0.4263], ["Ga", 0.0, 0.8333, 0.4263], ["Ga", 1.0, 0.3333, 0.4263], ["N", 0.0, 0.5, 0.4128], ["N", 0.1667, 0.8333, 0.4128], ["N", 0.0, 0.0, 0.4128], ["N", 0.1667, 0.3333, 0.4128], ["N", 0.3333, 0.6667, 0.4128], ["N", 0.3333, 0.1667, 0.4128], ["N", 0.5, 0.5, 0.4128], ["N", 0.6667, 0.8333, 0.4128], ["N", 0.5, 0.0, 0.4128], ["N", 0.6667, 0.3333, 0.4128], ["N", 0.8333, 0.6667, 0.4128], ["N", 0.8333, 0.1667, 0.4128], ["Ga", 0.0, 0.5, 0.3716], ["Ga", 0.1667, 0.8333, 0.3716], ["Ga", 0.0, 0.0, 0.3716], ["Ga", 0.1667, 0.3333, 0.3716], ["Ga", 0.3333, 0.6667, 0.3716], ["Ga", 0.3333, 0.1667, 0.3716], ["Ga", 0.5, 0.5, 0.3716], ["Ga", 0.6667, 0.8333, 0.3716], ["Ga", 0.5, 0.0, 0.3716], ["Ga", 0.6667, 0.3333, 0.3716], ["Ga", 0.8333, 0.6667, 0.3716], ["Ga", 0.8333, 0.1667, 0.3716], ["N", 0.1667, 0.6667, 0.3582], ["N", 0.3333, 1.0, 0.3582], ["N", 0.1667, 0.1667, 0.3582], ["N", 0.3333, 0.5, 0.3582], ["N", 0.5, 0.8333, 0.3582], ["N", 0.5, 0.3333, 0.3582], ["N", 0.6667, 0.6667, 0.3582], ["N", 0.8333, 1.0, 0.3582], ["N", 0.6667, 0.1667, 0.3582], ["N", 0.8333, 0.5, 0.3582], ["N", 0.0, 0.8333, 0.3582], ["N", 1.0, 0.3333, 0.3582], ["H", 0.3333, 1.0, 0.3367], ["H", 0.1667, 0.1667, 0.3367], ["H", 0.3333, 0.5, 0.3367], ["H", 0.5, 0.8333, 0.3367], ["H", 0.6667, 0.6667, 0.3367], ["H", 0.6667, 0.1667, 0.3367], ["H", 0.8333, 0.5, 0.3367], ["H", 0.0, 0.8333, 0.3367], ["H", 1.0, 0.3333, 0.3367], ["Ga", 0.9977, 0.5072, 0.9993], ["Ga", 0.162, 0.8374, 0.9988], ["Ga", 0.9965, 0.0066, 0.0015], ["Ga", 0.1599, 0.3361, 0.0008], ["Ga", 0.3349, 0.6691, 0.0002], ["Ga", 0.3255, 0.168, 0.0002], ["Ga", 0.498, 0.5016, 0.0019], ["Ga", 0.6677, 0.8363, 0.9996], ["Ga", 0.4924, 0.9995, 0.9974], ["Ga", 0.6602, 0.3308, 0.0025], ["Ga", 0.8277, 0.6651, 0.0005], ["Ga", 0.8275, 0.1703, 0.0029], ["N", 0.1683, 0.673, 0.0128], ["N", 0.3293, 0.0009, 0.0126], ["N", 0.1625, 0.1724, 0.0148], ["N", 0.33, 0.5007, 0.0136], ["N", 0.4992, 0.837, 0.0122], ["N", 0.4936, 0.3326, 0.014], ["N", 0.6652, 0.669, 0.0143], ["N", 0.8282, 0.0026, 0.0144], ["N", 0.6563, 0.1625, 0.014], ["N", 0.8295, 0.4993, 0.0138], ["N", 0.9942, 0.8348, 0.013], ["N", 0.9952, 0.3398, 0.0143], ["Ga", 0.1672, 0.6677, 0.0541], ["Ga", 0.3332, 0.9998, 0.0539], ["Ga", 0.1665, 0.1676, 0.0551], ["Ga", 0.3326, 0.4998, 0.0548], ["Ga", 0.5003, 0.8345, 0.0539], ["Ga", 0.4986, 0.3329, 0.055], ["Ga", 0.6671, 0.6674, 0.0549], ["Ga", 0.8325, 0.9996, 0.055], ["Ga", 0.6646, 0.1652, 0.0549], ["Ga", 0.8336, 0.5001, 0.0548], ["Ga", 0.9997, 0.8335, 0.0543], ["Ga", 1.0, 0.3348, 0.0549], ["N", 0.0, 0.5, 0.0681], ["N", 0.1667, 0.8333, 0.0681], ["N", 0.0, 0.0, 0.0681], ["N", 0.1667, 0.3333, 0.0681], ["N", 0.3333, 0.6667, 0.0681], ["N", 0.3333, 0.1667, 0.0681], ["N", 0.5, 0.5, 0.0681], ["N", 0.6667, 0.8333, 0.0681], ["N", 0.5, 0.0, 0.0681], ["N", 0.6667, 0.3333, 0.0681], ["N", 0.8333, 0.6667, 0.0681], ["N", 0.8333, 0.1667, 0.0681], ["Ga", 0.0, 0.5, 0.1093], ["Ga", 0.1667, 0.8333, 0.1093], ["Ga", 0.0, 0.0, 0.1093], ["Ga", 0.1667, 0.3333, 0.1093], ["Ga", 0.3333, 0.6667, 0.1093], ["Ga", 0.3333, 0.1667, 0.1093], ["Ga", 0.5, 0.5, 0.1093], ["Ga", 0.6667, 0.8333, 0.1093], ["Ga", 0.5, 0.0, 0.1093], ["Ga", 0.6667, 0.3333, 0.1093], ["Ga", 0.8333, 0.6667, 0.1093], ["Ga", 0.8333, 0.1667, 0.1093], ["N", 0.1667, 0.6667, 0.1227], ["N", 0.3333, 1.0, 0.1227], ["N", 0.1667, 0.1667, 0.1227], ["N", 0.3333, 0.5, 0.1227], ["N", 0.5, 0.8333, 0.1227], ["N", 0.5, 0.3333, 0.1227], ["N", 0.6667, 0.6667, 0.1227], ["N", 0.8333, 1.0, 0.1227], ["N", 0.6667, 0.1667, 0.1227], ["N", 0.8333, 0.5, 0.1227], ["N", 0.0, 0.8333, 0.1227], ["N", 1.0, 0.3333, 0.1227], ["Ga", 0.1667, 0.6667, 0.1639], ["Ga", 0.3333, 1.0, 0.1639], ["Ga", 0.1667, 0.1667, 0.1639], ["Ga", 0.3333, 0.5, 0.1639], ["Ga", 0.5, 0.8333, 0.1639], ["Ga", 0.5, 0.3333, 0.1639], ["Ga", 0.6667, 0.6667, 0.1639], ["Ga", 0.8333, 1.0, 0.1639], ["Ga", 0.6667, 0.1667, 0.1639], ["Ga", 0.8333, 0.5, 0.1639], ["Ga", 0.0, 0.8333, 0.1639], ["Ga", 1.0, 0.3333, 0.1639], ["N", 0.0, 0.5, 0.1774], ["N", 0.1667, 0.8333, 0.1774], ["N", 0.0, 0.0, 0.1774], ["N", 0.1667, 0.3333, 0.1774], ["N", 0.3333, 0.6667, 0.1774], ["N", 0.3333, 0.1667, 0.1774], ["N", 0.5, 0.5, 0.1774], ["N", 0.6667, 0.8333, 0.1774], ["N", 0.5, 0.0, 0.1774], ["N", 0.6667, 0.3333, 0.1774], ["N", 0.8333, 0.6667, 0.1774], ["N", 0.8333, 0.1667, 0.1774], ["Ga", 0.0, 0.5, 0.2185], ["Ga", 0.1667, 0.8333, 0.2185], ["Ga", 0.0, 0.0, 0.2185], ["Ga", 0.1667, 0.3333, 0.2185], ["Ga", 0.3333, 0.6667, 0.2185], ["Ga", 0.3333, 0.1667, 0.2185], ["Ga", 0.5, 0.5, 0.2185], ["Ga", 0.6667, 0.8333, 0.2185], ["Ga", 0.5, 0.0, 0.2185], ["Ga", 0.6667, 0.3333, 0.2185], ["Ga", 0.8333, 0.6667, 0.2185], ["Ga", 0.8333, 0.1667, 0.2185], ["N", 0.1667, 0.6667, 0.232], ["N", 0.3333, 1.0, 0.232], ["N", 0.1667, 0.1667, 0.232], ["N", 0.3333, 0.5, 0.232], ["N", 0.5, 0.8333, 0.232], ["N", 0.5, 0.3333, 0.232], ["N", 0.6667, 0.6667, 0.232], ["N", 0.8333, 1.0, 0.232], ["N", 0.6667, 0.1667, 0.232], ["N", 0.8333, 0.5, 0.232], ["N", 0.0, 0.8333, 0.232], ["N", 1.0, 0.3333, 0.232], ["H", 0.3333, 1.0, 0.2534], ["H", 0.1667, 0.1667, 0.2534], ["H", 0.3333, 0.5, 0.2534], ["H", 0.5, 0.8333, 0.2534], ["H", 0.6667, 0.6667, 0.2534], ["H", 0.6667, 0.1667, 0.2534], ["H", 0.8333, 0.5, 0.2534], ["H", 0.0, 0.8333, 0.2534], ["H", 1.0, 0.3333, 0.2534], ["O", 0.0305, 0.5601, 0.9609], ["O", 0.6575, 0.0222, 0.6748], ["Ga", 0.6673, 0.1761, 0.9453], ["O", 0.1083, 0.6648, 0.7877], ["Ti", 0.8096, 0.8155, 0.8516], ["Ga", 0.1465, 0.6355, 0.8901], ["O", 0.1826, 0.8426, 0.8383], ["O", 0.9033, 0.4031, 0.6227], ["O", 0.4573, 0.5173, 0.8578], ["O", 0.2685, 0.0175, 0.9139], ["Ga", 0.2587, 0.4178, 0.7684], ["Ga", 0.7982, 0.8723, 0.9308], ["Ga", 0.8083, 0.0529, 0.7512], ["O", 0.7145, 0.9132, 0.7252], ["O", 0.956, 0.8534, 0.9266], ["Ga", 0.4274, 0.1476, 0.7196], ["O", 0.8856, 0.3722, 0.8196], ["Ga", 0.137, 0.9568, 0.8205], ["Ti", 0.4665, 0.6183, 0.8266], ["Ga", 0.1981, 0.2796, 0.8281], ["O", 0.131, 0.7569, 0.7366], ["Ga", 0.9854, 0.704, 0.9405], ["O", 0.1359, 0.478, 0.9093], ["Ga", 0.9405, 0.4132, 0.6595], ["Ga", 0.8578, 0.8912, 0.7876], ["Ga", 0.1611, 0.6059, 0.7532], ["O", 0.566, 0.6464, 0.7931], ["Ga", 0.9381, 0.2923, 0.7907], ["O", 0.7262, 0.7766, 0.6786], ["O", 0.0184, 0.2419, 0.8199], ["O", 0.0367, 0.3318, 0.6743], ["O", 0.9642, 0.0688, 0.7706], ["Ti", 0.1519, 0.0199, 0.9391], ["Ga", 0.3885, 0.9511, 0.9204], ["O", 0.9915, 0.0365, 0.9638], ["O", 0.8804, 0.1984, 0.7231], ["O", 0.6336, 0.732, 0.9124], ["O", 0.1906, 0.328, 0.6275], ["Ga", 0.5674, 0.5742, 0.8891], ["O", 0.7867, 0.3146, 0.9179], ["O", 0.5037, 0.5302, 0.6275], ["O", 0.3446, 0.6456, 0.9607], ["O", 0.8551, 0.6428, 0.7094], ["Ga", 0.2009, 0.7033, 0.8223], ["O", 0.4985, 0.3991, 0.7848], ["O", 0.5644, 0.2079, 0.8064], ["Ti", 0.7854, 0.8072, 0.715], ["Ga", 0.3316, 0.4929, 0.644], ["Ga", 0.4735, 0.9732, 0.665], ["O", 0.4498, 0.949, 0.6277], ["O", 0.114, 0.5617, 0.8535], ["O", 0.0474, 0.6016, 0.6681], ["O", 0.8172, 0.625, 0.9615], ["O", 0.0697, 0.8513, 0.6791], ["Ga", 0.1221, 0.071, 0.753], ["Ga", 0.2322, 0.3813, 0.8999], ["O", 0.3756, 0.7165, 0.8194], ["Ga", 0.0387, 0.6824, 0.7023], ["O", 0.4728, 0.1331, 0.6801], ["Ga", 0.2216, 0.7215, 0.6505], ["O", 0.6415, 0.6347, 0.7338], ["O", 0.2586, 0.1507, 0.8256], ["O", 0.4206, 0.1374, 0.7613], ["O", 0.2093, 0.3499, 0.7281], ["Ga", 0.0108, 0.8321, 0.6426], ["O", 0.8775, 0.2215, 0.8722], ["O", 0.6453, 0.4736, 0.9096], ["O", 0.0469, 0.0017, 0.6276], ["O", 0.4994, 0.0147, 0.9571], ["O", 0.4807, 0.9268, 0.7752], ["Ti", 0.6017, 0.3154, 0.6654], ["O", 0.7682, 0.1719, 0.7747], ["O", 0.277, 0.1424, 0.9632], ["O", 0.2917, 0.7681, 0.9102], ["O", 0.7662, 0.3231, 0.6806], ["O", 0.2351, 0.078, 0.7223], ["O", 0.8407, 0.0543, 0.9196], ["O", 0.2422, 0.2373, 0.7735], ["O", 0.5214, 0.5123, 0.9632], ["O", 0.112, 0.1991, 0.9158], ["Ga", 0.5019, 0.6508, 0.9424], ["O", 0.2864, 0.623, 0.6286], ["O", 0.6636, 0.8155, 0.9612], ["Ga", 0.9662, 0.1274, 0.8879], ["O", 0.4029, 0.5006, 0.9137], ["O", 0.3746, 0.5057, 0.6801], ["O", 0.589, 0.1285, 0.7292], ["O", 0.4832, 0.3355, 0.7108], ["O", 0.7091, 0.4524, 0.7513], ["O", 0.9382, 0.0339, 0.6759], ["O", 0.0842, 0.4105, 0.7693], ["Ga", 0.5057, 0.7711, 0.7769], ["Ti", 0.678, 0.5574, 0.7779], ["Ga", 0.6683, 0.6507, 0.6485], ["O", 0.8216, 0.1863, 0.9643], ["O", 0.9758, 0.619, 0.9041], ["Ga", 0.6506, 0.4723, 0.9475], ["O", 0.6739, 0.8207, 0.6298], ["O", 0.9391, 0.8866, 0.8214], ["O", 0.1233, 0.3493, 0.9625], ["Ga", 0.7245, 0.1587, 0.7021], ["O", 0.0605, 0.5196, 0.7207], ["O", 0.1418, 0.7949, 0.626], ["Ga", 0.0421, 0.7695, 0.7677], ["O", 0.837, 0.6881, 0.6293], ["O", 0.1468, 0.3063, 0.8654], ["O", 0.1389, 0.8519, 0.96], ["O", 0.3045, 0.4455, 0.8097], ["Ti", 0.7194, 0.2198, 0.8875], ["O", 0.3398, 0.6203, 0.7603], ["O", 0.6441, 0.7847, 0.8421], ["Ga", 0.1641, 0.5234, 0.9468], ["Ga", 0.322, 0.3455, 0.6989], ["Ga", 0.0541, 0.1878, 0.6522], ["Ga", 0.0918, 0.0172, 0.6936], ["Ti", 0.6766, 0.5096, 0.7174], ["O", 0.202, 0.1943, 0.6763], ["O", 0.702, 0.9011, 0.7798], ["O", 0.6032, 0.2983, 0.629], ["Ti", 0.5721, 0.1075, 0.7712], ["O", 0.974, 0.9344, 0.7263], ["O", 0.647, 0.4952, 0.6724], ["O", 0.5648, 0.0762, 0.9044], ["O", 0.7233, 0.3619, 0.8641], ["O", 0.7591, 0.6471, 0.8693], ["Ga", 0.9751, 0.1788, 0.9466], ["O", 0.6386, 0.3145, 0.9634], ["O", 0.9157, 0.9615, 0.8731], ["Ti", 0.3932, 0.2253, 0.7908], ["O", 0.7399, 0.5273, 0.8104], ["O", 0.8757, 0.1293, 0.6312], ["O", 0.1369, 0.9516, 0.781], ["Ga", 0.0068, 0.3626, 0.8474], ["Ga", 0.8019, 0.5266, 0.8868], ["Ga", 0.7711, 0.9638, 0.656], ["O", 0.8606, 0.7382, 0.7714], ["Ga", 0.0539, 0.354, 0.7135], ["Ga", 0.7158, 0.362, 0.8228], ["O", 0.3288, 0.818, 0.6796]]}, "structure_after_r2scan": {"lattice_angstrom": [[9.567, 5.524, 0.0], [-9.567, 5.524, 0.0], [0.0, 0.0, 47.542]], "sites_fractional": [["Ga", 0.9941, 0.4919, 0.5901], ["Ga", 0.1672, 0.8301, 0.5884], ["Ga", 0.0018, 0.9983, 0.5905], ["Ga", 0.1696, 0.3323, 0.5888], ["Ga", 0.3317, 0.6642, 0.5899], ["Ga", 0.3343, 0.1659, 0.584], ["Ga", 0.5029, 0.5024, 0.589], ["Ga", 0.6686, 0.8335, 0.5893], ["Ga", 0.5002, 0.9969, 0.5919], ["Ga", 0.6725, 0.3324, 0.5933], ["Ga", 0.835, 0.6681, 0.5897], ["Ga", 0.8445, 0.1689, 0.5937], ["N", 0.1635, 0.6604, 0.5765], ["N", 0.3344, 0.999, 0.5761], ["N", 0.1673, 0.1648, 0.5757], ["N", 0.3354, 0.4999, 0.5761], ["N", 0.4987, 0.8305, 0.5767], ["N", 0.5033, 0.3336, 0.5771], ["N", 0.6689, 0.6664, 0.5759], ["N", 0.8366, 0.9997, 0.5766], ["N", 0.6717, 0.1649, 0.5795], ["N", 0.8296, 0.4994, 0.5767], ["N", 0.0014, 0.8325, 0.576], ["N", 0.0037, 0.3301, 0.576], ["Ga", 0.1658, 0.6648, 0.5356], ["Ga", 0.3338, 0.9987, 0.5349], ["Ga", 0.1651, 0.1662, 0.5348], ["Ga", 0.3334, 0.5003, 0.5354], ["Ga", 0.4999, 0.8329, 0.5359], ["Ga", 0.5025, 0.3351, 0.5355], ["Ga", 0.6676, 0.6674, 0.5354], ["Ga", 0.8339, 0.0006, 0.5361], ["Ga", 0.6683, 0.1666, 0.5373], ["Ga", 0.8324, 0.5, 0.536], ["Ga", 0.9995, 0.8333, 0.5355], ["Ga", 0.9996, 0.3322, 0.5357], ["N", 0.0, 0.5, 0.5221], ["N", 0.1667, 0.8333, 0.5221], ["N", 0.0, 0.0, 0.5221], ["N", 0.1667, 0.3333, 0.5221], ["N", 0.3333, 0.6667, 0.5221], ["N", 0.3333, 0.1667, 0.5221], ["N", 0.5, 0.5, 0.5221], ["N", 0.6667, 0.8333, 0.5221], ["N", 0.5, 0.0, 0.5221], ["N", 0.6667, 0.3333, 0.5221], ["N", 0.8333, 0.6667, 0.5221], ["N", 0.8333, 0.1667, 0.5221], ["Ga", 0.0, 0.5, 0.4809], ["Ga", 0.1667, 0.8333, 0.4809], ["Ga", 0.0, 0.0, 0.4809], ["Ga", 0.1667, 0.3333, 0.4809], ["Ga", 0.3333, 0.6667, 0.4809], ["Ga", 0.3333, 0.1667, 0.4809], ["Ga", 0.5, 0.5, 0.4809], ["Ga", 0.6667, 0.8333, 0.4809], ["Ga", 0.5, 0.0, 0.4809], ["Ga", 0.6667, 0.3333, 0.4809], ["Ga", 0.8333, 0.6667, 0.4809], ["Ga", 0.8333, 0.1667, 0.4809], ["N", 0.1667, 0.6667, 0.4674], ["N", 0.3333, 1.0, 0.4674], ["N", 0.1667, 0.1667, 0.4674], ["N", 0.3333, 0.5, 0.4674], ["N", 0.5, 0.8333, 0.4674], ["N", 0.5, 0.3333, 0.4674], ["N", 0.6667, 0.6667, 0.4674], ["N", 0.8333, 1.0, 0.4674], ["N", 0.6667, 0.1667, 0.4674], ["N", 0.8333, 0.5, 0.4674], ["N", 0.0, 0.8333, 0.4674], ["N", 1.0, 0.3333, 0.4674], ["Ga", 0.1667, 0.6667, 0.4263], ["Ga", 0.3333, 1.0, 0.4263], ["Ga", 0.1667, 0.1667, 0.4263], ["Ga", 0.3333, 0.5, 0.4263], ["Ga", 0.5, 0.8333, 0.4263], ["Ga", 0.5, 0.3333, 0.4263], ["Ga", 0.6667, 0.6667, 0.4263], ["Ga", 0.8333, 1.0, 0.4263], ["Ga", 0.6667, 0.1667, 0.4263], ["Ga", 0.8333, 0.5, 0.4263], ["Ga", 0.0, 0.8333, 0.4263], ["Ga", 1.0, 0.3333, 0.4263], ["N", 0.0, 0.5, 0.4128], ["N", 0.1667, 0.8333, 0.4128], ["N", 0.0, 0.0, 0.4128], ["N", 0.1667, 0.3333, 0.4128], ["N", 0.3333, 0.6667, 0.4128], ["N", 0.3333, 0.1667, 0.4128], ["N", 0.5, 0.5, 0.4128], ["N", 0.6667, 0.8333, 0.4128], ["N", 0.5, 0.0, 0.4128], ["N", 0.6667, 0.3333, 0.4128], ["N", 0.8333, 0.6667, 0.4128], ["N", 0.8333, 0.1667, 0.4128], ["Ga", 0.0, 0.5, 0.3716], ["Ga", 0.1667, 0.8333, 0.3716], ["Ga", 0.0, 0.0, 0.3716], ["Ga", 0.1667, 0.3333, 0.3716], ["Ga", 0.3333, 0.6667, 0.3716], ["Ga", 0.3333, 0.1667, 0.3716], ["Ga", 0.5, 0.5, 0.3716], ["Ga", 0.6667, 0.8333, 0.3716], ["Ga", 0.5, 0.0, 0.3716], ["Ga", 0.6667, 0.3333, 0.3716], ["Ga", 0.8333, 0.6667, 0.3716], ["Ga", 0.8333, 0.1667, 0.3716], ["N", 0.1667, 0.6667, 0.3582], ["N", 0.3333, 1.0, 0.3582], ["N", 0.1667, 0.1667, 0.3582], ["N", 0.3333, 0.5, 0.3582], ["N", 0.5, 0.8333, 0.3582], ["N", 0.5, 0.3333, 0.3582], ["N", 0.6667, 0.6667, 0.3582], ["N", 0.8333, 1.0, 0.3582], ["N", 0.6667, 0.1667, 0.3582], ["N", 0.8333, 0.5, 0.3582], ["N", 0.0, 0.8333, 0.3582], ["N", 1.0, 0.3333, 0.3582], ["H", 0.3333, 1.0, 0.3367], ["H", 0.1667, 0.1667, 0.3367], ["H", 0.3333, 0.5, 0.3367], ["H", 0.5, 0.8333, 0.3367], ["H", 0.6667, 0.6667, 0.3367], ["H", 0.6667, 0.1667, 0.3367], ["H", 0.8333, 0.5, 0.3367], ["H", 0.0, 0.8333, 0.3367], ["H", 1.0, 0.3333, 0.3367], ["Ga", 0.9991, 0.5058, 0.9995], ["Ga", 0.1645, 0.8357, 0.9992], ["Ga", 0.9984, 0.0055, 0.0012], ["Ga", 0.1621, 0.3353, 0.0011], ["Ga", 0.3375, 0.6684, 0.0], ["Ga", 0.327, 0.1663, 0.0002], ["Ga", 0.5, 0.5004, 0.0015], ["Ga", 0.6691, 0.8354, 0.9997], ["Ga", 0.4946, 0.9991, 0.9972], ["Ga", 0.6621, 0.3297, 0.0017], ["Ga", 0.8289, 0.6641, 0.0004], ["Ga", 0.8295, 0.1696, 0.0024], ["N", 0.1703, 0.6713, 0.0129], ["N", 0.3314, 0.9998, 0.0128], ["N", 0.1641, 0.1713, 0.0147], ["N", 0.3325, 0.5, 0.0136], ["N", 0.501, 0.8366, 0.0122], ["N", 0.4958, 0.3315, 0.0137], ["N", 0.6666, 0.668, 0.0143], ["N", 0.8305, 0.0021, 0.0142], ["N", 0.6587, 0.1624, 0.0137], ["N", 0.8308, 0.4983, 0.0137], ["N", 0.9961, 0.8339, 0.0128], ["N", 0.9967, 0.3388, 0.0143], ["Ga", 0.1674, 0.6675, 0.0542], ["Ga", 0.3336, 0.9997, 0.054], ["Ga", 0.1666, 0.1676, 0.0551], ["Ga", 0.3331, 0.4999, 0.0548], ["Ga", 0.5004, 0.8344, 0.0539], ["Ga", 0.499, 0.3328, 0.0548], ["Ga", 0.6672, 0.6673, 0.0549], ["Ga", 0.8328, 0.9998, 0.0549], ["Ga", 0.6648, 0.1653, 0.0547], ["Ga", 0.8336, 0.4998, 0.0547], ["Ga", 0.9995, 0.8333, 0.0543], ["Ga", 0.9998, 0.3346, 0.0549], ["N", 0.0, 0.5, 0.0681], ["N", 0.1667, 0.8333, 0.0681], ["N", 0.0, 0.0, 0.0681], ["N", 0.1667, 0.3333, 0.0681], ["N", 0.3333, 0.6667, 0.0681], ["N", 0.3333, 0.1667, 0.0681], ["N", 0.5, 0.5, 0.0681], ["N", 0.6667, 0.8333, 0.0681], ["N", 0.5, 0.0, 0.0681], ["N", 0.6667, 0.3333, 0.0681], ["N", 0.8333, 0.6667, 0.0681], ["N", 0.8333, 0.1667, 0.0681], ["Ga", 0.0, 0.5, 0.1093], ["Ga", 0.1667, 0.8333, 0.1093], ["Ga", 0.0, 0.0, 0.1093], ["Ga", 0.1667, 0.3333, 0.1093], ["Ga", 0.3333, 0.6667, 0.1093], ["Ga", 0.3333, 0.1667, 0.1093], ["Ga", 0.5, 0.5, 0.1093], ["Ga", 0.6667, 0.8333, 0.1093], ["Ga", 0.5, 0.0, 0.1093], ["Ga", 0.6667, 0.3333, 0.1093], ["Ga", 0.8333, 0.6667, 0.1093], ["Ga", 0.8333, 0.1667, 0.1093], ["N", 0.1667, 0.6667, 0.1227], ["N", 0.3333, 1.0, 0.1227], ["N", 0.1667, 0.1667, 0.1227], ["N", 0.3333, 0.5, 0.1227], ["N", 0.5, 0.8333, 0.1227], ["N", 0.5, 0.3333, 0.1227], ["N", 0.6667, 0.6667, 0.1227], ["N", 0.8333, 1.0, 0.1227], ["N", 0.6667, 0.1667, 0.1227], ["N", 0.8333, 0.5, 0.1227], ["N", 0.0, 0.8333, 0.1227], ["N", 1.0, 0.3333, 0.1227], ["Ga", 0.1667, 0.6667, 0.1639], ["Ga", 0.3333, 1.0, 0.1639], ["Ga", 0.1667, 0.1667, 0.1639], ["Ga", 0.3333, 0.5, 0.1639], ["Ga", 0.5, 0.8333, 0.1639], ["Ga", 0.5, 0.3333, 0.1639], ["Ga", 0.6667, 0.6667, 0.1639], ["Ga", 0.8333, 1.0, 0.1639], ["Ga", 0.6667, 0.1667, 0.1639], ["Ga", 0.8333, 0.5, 0.1639], ["Ga", 0.0, 0.8333, 0.1639], ["Ga", 1.0, 0.3333, 0.1639], ["N", 0.0, 0.5, 0.1774], ["N", 0.1667, 0.8333, 0.1774], ["N", 0.0, 0.0, 0.1774], ["N", 0.1667, 0.3333, 0.1774], ["N", 0.3333, 0.6667, 0.1774], ["N", 0.3333, 0.1667, 0.1774], ["N", 0.5, 0.5, 0.1774], ["N", 0.6667, 0.8333, 0.1774], ["N", 0.5, 0.0, 0.1774], ["N", 0.6667, 0.3333, 0.1774], ["N", 0.8333, 0.6667, 0.1774], ["N", 0.8333, 0.1667, 0.1774], ["Ga", 0.0, 0.5, 0.2185], ["Ga", 0.1667, 0.8333, 0.2185], ["Ga", 0.0, 0.0, 0.2185], ["Ga", 0.1667, 0.3333, 0.2185], ["Ga", 0.3333, 0.6667, 0.2185], ["Ga", 0.3333, 0.1667, 0.2185], ["Ga", 0.5, 0.5, 0.2185], ["Ga", 0.6667, 0.8333, 0.2185], ["Ga", 0.5, 0.0, 0.2185], ["Ga", 0.6667, 0.3333, 0.2185], ["Ga", 0.8333, 0.6667, 0.2185], ["Ga", 0.8333, 0.1667, 0.2185], ["N", 0.1667, 0.6667, 0.232], ["N", 0.3333, 1.0, 0.232], ["N", 0.1667, 0.1667, 0.232], ["N", 0.3333, 0.5, 0.232], ["N", 0.5, 0.8333, 0.232], ["N", 0.5, 0.3333, 0.232], ["N", 0.6667, 0.6667, 0.232], ["N", 0.8333, 1.0, 0.232], ["N", 0.6667, 0.1667, 0.232], ["N", 0.8333, 0.5, 0.232], ["N", 0.0, 0.8333, 0.232], ["N", 1.0, 0.3333, 0.232], ["H", 0.3333, 1.0, 0.2534], ["H", 0.1667, 0.1667, 0.2534], ["H", 0.3333, 0.5, 0.2534], ["H", 0.5, 0.8333, 0.2534], ["H", 0.6667, 0.6667, 0.2534], ["H", 0.6667, 0.1667, 0.2534], ["H", 0.8333, 0.5, 0.2534], ["H", 0.0, 0.8333, 0.2534], ["H", 1.0, 0.3333, 0.2534], ["O", 0.0325, 0.5565, 0.961], ["O", 0.659, 0.0338, 0.6704], ["Ga", 0.6733, 0.1759, 0.9441], ["O", 0.1457, 0.6866, 0.7872], ["Ti", 0.8296, 0.8258, 0.8496], ["Ga", 0.1608, 0.6427, 0.8904], ["O", 0.1927, 0.8552, 0.8373], ["O", 0.9057, 0.4039, 0.6224], ["O", 0.478, 0.5366, 0.8567], ["O", 0.2733, 0.0159, 0.9139], ["Ga", 0.2883, 0.4377, 0.7684], ["Ga", 0.8042, 0.8707, 0.9316], ["Ga", 0.8448, 0.0768, 0.7482], ["O", 0.7121, 0.9641, 0.7201], ["O", 0.9615, 0.8507, 0.927], ["Ga", 0.4459, 0.1608, 0.7212], ["O", 0.9124, 0.3705, 0.8189], ["Ga", 0.1532, 0.9741, 0.8201], ["Ti", 0.485, 0.641, 0.8263], ["Ga", 0.2372, 0.3061, 0.8284], ["O", 0.1542, 0.7684, 0.7359], ["Ga", 0.9882, 0.6987, 0.9408], ["O", 0.1495, 0.4864, 0.9098], ["Ga", 0.9447, 0.4129, 0.659], ["Ga", 0.9143, 0.9157, 0.7819], ["Ga", 0.1922, 0.6214, 0.7527], ["O", 0.5888, 0.6629, 0.7912], ["Ga", 0.9707, 0.2934, 0.7899], ["O", 0.7138, 0.7803, 0.6759], ["O", 0.0529, 0.2511, 0.8197], ["O", 0.047, 0.3342, 0.6725], ["O", 0.0062, 0.1104, 0.7691], ["Ti", 0.1559, 0.0095, 0.9399], ["Ga", 0.4007, 0.958, 0.9202], ["O", 0.9962, 0.035, 0.9633], ["O", 0.9029, 0.2215, 0.7214], ["O", 0.6432, 0.7353, 0.9124], ["O", 0.1941, 0.3232, 0.6271], ["Ga", 0.583, 0.5826, 0.8883], ["O", 0.8081, 0.3216, 0.9179], ["O", 0.5021, 0.5291, 0.6276], ["O", 0.3486, 0.6438, 0.9606], ["O", 0.8694, 0.6104, 0.7115], ["Ga", 0.2135, 0.7127, 0.824], ["O", 0.5356, 0.4141, 0.7999], ["O", 0.5975, 0.2121, 0.8064], ["Ti", 0.7866, 0.8577, 0.7096], ["Ga", 0.3286, 0.4895, 0.6441], ["Ga", 0.4721, 0.9816, 0.6644], ["O", 0.4409, 0.9507, 0.6272], ["O", 0.1196, 0.5691, 0.8541], ["O", 0.0547, 0.6017, 0.6673], ["O", 0.82, 0.6241, 0.9614], ["O", 0.0605, 0.8459, 0.6807], ["Ga", 0.1693, 0.1221, 0.7537], ["Ga", 0.2432, 0.3882, 0.9002], ["O", 0.3863, 0.7287, 0.8264], ["Ga", 0.0575, 0.68, 0.7025], ["O", 0.4774, 0.1406, 0.6807], ["Ga", 0.2262, 0.7251, 0.6496], ["O", 0.6717, 0.6851, 0.7285], ["O", 0.2851, 0.1657, 0.8254], ["O", 0.4456, 0.1471, 0.7631], ["O", 0.2152, 0.3354, 0.7284], ["Ga", 0.0107, 0.8335, 0.6436], ["O", 0.8969, 0.2273, 0.872], ["O", 0.6603, 0.4801, 0.9086], ["O", 0.0446, 0.0027, 0.6282], ["O", 0.5039, 0.0148, 0.9573], ["O", 0.5236, 0.9303, 0.7725], ["Ti", 0.6125, 0.3234, 0.6668], ["O", 0.7953, 0.1802, 0.774], ["O", 0.2818, 0.1366, 0.9633], ["O", 0.3115, 0.7784, 0.9084], ["O", 0.773, 0.3218, 0.6798], ["O", 0.2475, 0.0837, 0.7232], ["O", 0.8441, 0.0498, 0.9194], ["O", 0.3017, 0.2751, 0.7736], ["O", 0.526, 0.5106, 0.9628], ["O", 0.1148, 0.208, 0.915], ["Ga", 0.507, 0.65, 0.9419], ["O", 0.2888, 0.6231, 0.6284], ["O", 0.6671, 0.814, 0.9614], ["Ga", 0.9687, 0.1224, 0.8885], ["O", 0.4164, 0.5038, 0.913], ["O", 0.3663, 0.4974, 0.6803], ["O", 0.6091, 0.145, 0.729], ["O", 0.4947, 0.3444, 0.7102], ["O", 0.6839, 0.4678, 0.753], ["O", 0.9243, 0.0243, 0.6765], ["O", 0.1142, 0.4285, 0.7695], ["Ga", 0.5578, 0.7815, 0.7671], ["Ti", 0.7034, 0.5735, 0.7826], ["Ga", 0.6672, 0.6516, 0.6474], ["O", 0.8252, 0.1828, 0.9637], ["O", 0.989, 0.6252, 0.9043], ["Ga", 0.6552, 0.4721, 0.9466], ["O", 0.6722, 0.8218, 0.6274], ["O", 0.9588, 0.9099, 0.8198], ["O", 0.1279, 0.3475, 0.9628], ["Ga", 0.735, 0.1506, 0.7014], ["O", 0.103, 0.5371, 0.7192], ["O", 0.1401, 0.7969, 0.6262], ["Ga", 0.0716, 0.7832, 0.7674], ["O", 0.8375, 0.6915, 0.6291], ["O", 0.1792, 0.3328, 0.8644], ["O", 0.1435, 0.8458, 0.9603], ["O", 0.328, 0.4711, 0.8091], ["Ti", 0.7407, 0.23, 0.8874], ["O", 0.3726, 0.6329, 0.7571], ["O", 0.6677, 0.8031, 0.8404], ["Ga", 0.167, 0.5205, 0.9474], ["Ga", 0.3281, 0.3387, 0.6982], ["Ga", 0.054, 0.1808, 0.652], ["Ga", 0.0944, 0.0142, 0.6958], ["Ti", 0.6902, 0.5386, 0.7162], ["O", 0.197, 0.1847, 0.6767], ["O", 0.7528, 0.9073, 0.7701], ["O", 0.6087, 0.3073, 0.6302], ["Ti", 0.5992, 0.1119, 0.7698], ["O", 0.9644, 0.9469, 0.7262], ["O", 0.6573, 0.5077, 0.6732], ["O", 0.5803, 0.0917, 0.9061], ["O", 0.7486, 0.3714, 0.8638], ["O", 0.773, 0.6562, 0.8683], ["Ga", 0.9806, 0.1781, 0.9463], ["O", 0.645, 0.3146, 0.9623], ["O", 0.9371, 0.9655, 0.8726], ["Ti", 0.4345, 0.2397, 0.7951], ["O", 0.7916, 0.5436, 0.8116], ["O", 0.8819, 0.1307, 0.6299], ["O", 0.1409, 0.969, 0.7798], ["Ga", 0.0327, 0.3686, 0.8471], ["Ga", 0.8184, 0.5375, 0.8857], ["Ga", 0.7667, 0.9666, 0.6526], ["O", 0.8881, 0.7399, 0.7722], ["Ga", 0.0784, 0.3655, 0.7112], ["Ga", 0.748, 0.3699, 0.8221], ["O", 0.3285, 0.8246, 0.6791]]}, "definitions": "The barrier for holes is the channel's valence edge less the insulator's, and that for electrons is the insulator's conduction edge less the channel's. By our own rule, the glass's valence edge passes over one filled level for every 20 anions, which in oxides usually puts it 0.2 to 0.7 eV under the highest, and with nitrogen can put it further. Its conduction edge passes over up to as many empty levels that are spread over fewer than ten atoms.", "run_times": ["r²SCAN and HSE06 on the channel's crystal (4 atoms): 11 s on 16 vCPUs (Intel Xeon).", "melt, quench and vibrations of the glass with PET-MAD, 6 runs (117 atoms): 940 to 2,335 s each on 4 vCPUs (AMD EPYC, Intel Xeon).", "r²SCAN relaxation of the glass in the DFT code, 6 runs (117 atoms): 275 to 607 s each on 16 vCPUs (Intel Xeon).", "levels of the glass in the DFT code, once with HSE06 and twice with dielectric-dependent PBE0, 6 runs (117 atoms): 354 to 518 s each on 16 vCPUs (AMD EPYC, Intel Xeon).", "melt and quench of the insulator on the channel with PET-MAD, 10 runs (307 atoms): 1,610 to 1,977 s each on 16 vCPUs (AMD EPYC).", "r²SCAN relaxation of the stack in the DFT code, 10 runs (397 atoms): 468 to 921 s each on 16 vCPUs (AMD EPYC, Intel Xeon)."]}